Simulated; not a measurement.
{"formula": "BaZnS2", "space_group": "Pnma", "property": "refractive index and optical absorption", "method": {"name": "r²SCAN+rVV10 by independent particles, moved to HSE06's gap, without excitons, local fields, phonons or spin–orbit coupling", "program": "dft", "known_error": "In our tests on 54 crystals with direct gaps over 1.2 eV, it missed the refractive index measured below the gap by 3% on average, while Abbe numbers were about a quarter too high, and absorption near the edge was often only half the measured."}, "notes": ["The onsets share the error of HSE06's gap. In our tests on 150 semiconductors to which it gave 1 to 4 eV, HSE06 missed the measured gap by 0.3 eV on average, and was up to about 1 eV too narrow in ionic ones.", "The remaining notes are on the crystal's structure and ground state.", "The gap in r²SCAN+rVV10 is typically 20 to 30% too narrow, by our tests."], "caution": "The crystal's structure or ground state is in some doubt; see the notes after the results.", "structure": {"cell": {"a": 6.902, "b": 4.039, "c": 14.759}, "sites": [["Ba", "4c", 0.0511, 0.25, 0.1559], ["Zn", "4c", 0.3909, 0.25, 0.9362], ["S", "4c", 0.2206, 0.25, 0.5179], ["S", "4c", 0.2723, 0.25, 0.7955]], "relaxed_in": "r²SCAN+rVV10", "starting_structure": "a calculated one from the Alexandria database"}, "values": {"refractive_index_at_long_wavelengths": 2.2, "electronic_permittivity": 4.86, "refractive_index_at_589_nm": 2.29, "refractive_index_at_589_nm_by_polarisation": {"along a": 2.28, "along b": 2.32, "along c": 2.27}, "birefringence_at_long_wavelengths": 0.04, "birefringence_at_589_nm": 0.049, "abbe_number": 19, "onset_of_direct_absorption_at_1_per_μm_eV": 3.6, "onset_above_band_gap_eV": 0.36, "onset_of_direct_absorption_at_10_per_μm_eV": 4.3, "direct_absorption_at_589_nm_per_μm": 0, "efficiency_of_an_ideal_solar_cell_0.5_μm_thick_by_direct_absorption_percent": 1.1}, "ground_state": {"method": "r²SCAN+rVV10", "program": "dft", "energy_above_hull_meV_per_atom": 64, "magnetic_order": "none"}, "notes_on_the_results": {"notes": ["Every transition is moved up by 0.66 eV, which makes the least direct gap 3.23 eV, as in HSE06. That is also its band gap.", "The transition across r²SCAN+rVV10's least direct gap, at Γ, is forbidden or nearly so: its Kane energy 2|p|²/m is under 0.01 eV. The first transition at that point whose mean Kane energy is 1 eV or more lies 0.70 eV higher.", "Direct absorption that is under 1 per μm, but can still matter in a thick piece, begins at the least direct gap of 3.23 eV.", "Some polarisation reaches 1 per μm at 3.50 eV, and at 3.95 eV all of them do, a spread of 0.44 eV. By axis, it is first reached at 3.50 eV along a, 3.55 eV along b and 3.95 eV along c.", "Up to 10 eV, the mean ε₂, smoothed by 0.1 eV, has a peak of 8.6 at 7.0 eV.", "The remaining notes are on the crystal's structure and ground state.", "Another structure of this formula, one from OQMD in space group Pnma too but with its atoms arranged differently, lies 37 meV per atom below the crystal."]}, "run_times": {"this_property": ["HSE06 single point with band energies (16 atoms, 24 k-points, bands at 4 k-points): 19 s on 16 vCPUs (AMD EPYC).", "r²SCAN+rVV10 single point with independent-particle optics (16 atoms, 40 k-points, 163 bands, k·p interpolation between the k-points): 1.7 min on 4 vCPUs (AMD EPYC).", "r²SCAN+rVV10 single point with independent-particle optics (16 atoms, 40 k-points, 1 k-point for the optics, 53 empty bands): 46 s on 4 vCPUs (AMD EPYC).", "Together these used 15 vCPU-minutes."]}}